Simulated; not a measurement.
{"formula": "Ca2WO5", "space_group": "P2_1/c", "property": "Bader charges", "method": {"name": "r²SCAN, with Bader's analysis of the density", "program": "our DFT code", "known_error": "In our tests on over 100 crystals, our DFT code's and VASP's mean charges of an element differed by 0.01 e in the median, and by about 0.3 e at most, in perchlorates, where our DFT code's match a calculation with all the electrons."}, "notes": ["Sites are numbered by element in the order of the structure's list, and are given only where an element's atoms differ by 0.05 e or more.", "A Bader charge is not an oxidation state: in a salt it's usually smaller, and in an alloy it also counts how the atoms share the space.", "Our own script averages the atoms' charges, and gives any maximum of the density on a bond between two like atoms of a non-metal or metalloid to those atoms.", "The values leave out spin–orbit coupling.", "The remaining notes are on the crystal's structure and ground state.", "In a wide-gap oxide of Ti, V, Nb, Ta, Mo or W, the gap in r²SCAN is typically 0 to 15% below the measured edge of absorption, by our tests."], "caution": "The crystal's structure or ground state is in some doubt; see the notes after the results.", "structure": {"cell": {"a": 7.435, "b": 5.285, "c": 11.062, "beta": 109.11}, "sites": [["Ca", "4e", 0.1542, 0.0812, 0.3137], ["Ca", "4e", 0.3406, 0.5103, 0.1292], ["W", "2a", 0, 0, 0], ["W", "2b", 0.5, 0, 0], ["O", "4e", 0.0055, 0.229, 0.6126], ["O", "4e", 0.1139, 0.7033, 0.6457], ["O", "4e", 0.2511, 0.1277, 0.0003], ["O", "4e", 0.3929, 0.6926, 0.9276], ["O", "4e", 0.4438, 0.1538, 0.8332]], "relaxed_in": "r²SCAN", "starting_structure": "a calculated one from the Materials Project"}, "values": {"mean_charges_e": {"Ca": 1.61, "W": 3.14, "O": -1.27}, "charges_of_unlike_sites_e": {"O1": -1.26, "O2": -1.27, "O3": -1.29, "O4": -1.24, "O5": -1.31}, "mean_basin_volumes_Å3": {"Ca": 11.8, "W": 8.6, "O": 14.1}}, "ground_state": {"method": "r²SCAN", "program": "our DFT code", "energy_above_hull_meV_per_atom": 41, "magnetic_order": "none"}, "notes_on_the_results": {"notes": ["The remaining notes are on the crystal's structure and ground state.", "Learned potentials relaxed some other structures of this formula and put them higher, and DFT didn't calculate them, so one may still be lower."]}, "run_times": {"this_property": ["Our DFT code, r²SCAN single point with Bader charges (32 atoms, 96 k-points): 26 s on 16 vCPUs (AMD EPYC)."]}}